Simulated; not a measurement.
{"title": "HF breaking the Si–O back bond of (*O)₂SiF₂, on α-cristobalite SiO₂(101) with 4.9 NH₂ per nm² (after 1 HF)", "sort": "cleavage of a back bond", "process": "chemical etching, by neutral molecules or atoms in a vacuum, with no ions, light or solvent", "equation": "(*O)₂SiF₂ + HF(g) → (*O)SiF₃ + *OH", "notation": "A star marks an atom that is bound to the rest of the solid, a dot a dangling bond, and (g) one molecule or atom in the gas.", "surface": "α-cristobalite SiO₂(101) with 4.9 NH₂ per nm². On the reacting Si atom, F took the place of NH₂. The surface had already been through (*O)₃SiF + HF(g) → (*O)₂SiF₂ + *OH. Each earlier step gave the lowest such product that a search found, whatever its barrier.", "molecules": ["HF, hydrogen fluoride"], "series": [{"series": "A molecule breaks one of a surface atom's bonds (the proton's relay: none; the surface: α-cristobalite SiO₂(101) with 4.9 NH₂ per nm²; the site: 1; the bond: to *O (a back bond); the atom's end groups: F₂; the atom's bonds to the solid: 2; the earlier steps: 1 × HF)", "what_changes": "the etchant", "here": "HF"}, {"series": "A molecule breaks one of a surface atom's bonds (the etchant: HF; the surface: α-cristobalite SiO₂(101) with 4.9 NH₂ per nm²; the site: 1; the bond: to *O (a back bond); the atom's end groups: F₂; the atom's bonds to the solid: 2; the earlier steps: 1 × HF)", "what_changes": "the proton's relay", "here": "none"}, {"series": "A molecule breaks one of a surface atom's bonds (the etchant: HF; the proton's relay: none; the atom's end groups: F₂; the atom's bonds to the solid: 2; the earlier steps: 1 × HF; the kind of bond: one to the solid)", "what_changes": "the surface and its site, and where an atom has unlike bonds the one that breaks", "here": "α-cristobalite SiO₂(101) with 4.9 NH₂ per nm²; site 1; (*O)₂SiF₂; bond to *O (a back bond)"}, {"series": "A molecule breaks one of a surface atom's bonds (the etchant: HF; the proton's relay: none; the surface: α-cristobalite SiO₂(101) with 4.9 NH₂ per nm²; the site: 1; the atom's end groups at first: F; the kind of bond: one to the solid; the earlier steps' gas: HF)", "what_changes": "the number of earlier steps on that atom", "here": "1, (*O)₂SiF₂, bond to *O (a back bond)"}], "method": {"slab": "The slab was cut from the bulk crystal, with two sheets of tetrahedra. Its lowest layers are held at the bulk's places, and their cut bonds are capped with H. Its top was annealed with the learned potential PET-MAD-S 1.6, and r²SCAN+rVV10 then chose among several forms. For this record DFT relaxed all but the 40 held atoms of the slab's 120 (Si₃₂N₇H₂₃O₅₆F₂), in a periodic cell of 12.86 by 12.86 Å at 99° (1.63 nm²) that is 22.5 Å high. The cell's sides and the held atoms' places were set beforehand, with our DFT code, another plane-wave PAW code.", "dft": "Plane-wave PAW DFT in VASP 6.6.1, with a cutoff of 500 eV, the Γ point alone, Gaussian smearing of 0.01 eV and a dipole correction. Each gas is one molecule in a box, at the same cutoff. The PAW datasets are VASP's F_GW_new, H_GW, N_GW_new, O_GW_new and Si, whose projectors are applied in real space on slabs. Structures were converged on r²SCAN+rVV10's own forces, to 0.03 eV/Å unless a doubt says otherwise, by our optimiser, in which a learned potential only chooses the next point. Each energy is then a single point from a fresh start, with its total moment held at a whole number. Where a closed shell on a slab had orbitals that polarise easily, or a narrow gap, a start with opposed moments was tried too, and a triplet if that won, if the gap was narrow or, in r²SCAN+rVV10, if one atom had filled and empty levels close together. A molecule with a small gap was tried at other total moments. Other methods began from r²SCAN+rVV10's moments, and on a slab kept an open shell's total. The lowest state is given, and that search can miss a lower one. The values in HSE06-D3(BJ), rev-vdW-DF2 and RPBE are such single points on r²SCAN+rVV10's structures, and not those methods' own minima or saddles. RPBE has no dispersion term, so can put a state that dispersion binds, as it does a large adsorbed molecule, far too high. Short launches in RPBE start each run, seed its spins, and print the charges of r²SCAN+rVV10's orbitals, which they then hold still. Their energies and forces, of which VASP can warn, aren't used. HSE06's exact exchange is on VASP's coarser grid (PRECFOCK = Fast), which by an estimate puts about 1% of such cases off by 0.02 to 0.05 eV, or over 10% of a small value.", "search": "Paths were searched with the potential PET-MAD (PET-MAD-S 1.6, learned from r²SCAN without spin), with D3(BJ) added. From 2 choices of reacting atoms it relaxed 179 poses with the bonds half made, tried to climb from 26 of them to saddles, and drove the bonds from 16 other starts, and found 41 paths, repeats included. One of the lowest paths was then tried in DFT. Each saddle has a negative curvature in DFT, and was followed down on both sides. A lower path, or another reaction altogether, may exist. Any barrier between the gas and the path's start wasn't searched for in DFT. Beside those counts, a second search from 40 new starts, with another learned potential, offered DFT no further path. The lowest product was also sought by a second search, from new starts. Adsorbed forms were then sought again, by 114 relaxations on PET-MAD, this time also keeping those in which a proton passes to a base. Some began on the nearby NH₂ groups, which was only tried for hydrogen halides. DFT relaxed none of the new forms.", "clusters": "A value “on a cluster” is the slab's in HSE06-D3(BJ), plus the named method's less HSE06-D3(BJ)'s on H14F3NO3Si4, which is cut from each structure around the reacting atoms, with H on its 10 cut bonds. A gas is its own cluster. Those runs are PySCF's, all-electron and scalar-relativistic (X2C), with density fitting and no counterpoise correction. The functionals are in x2c-TZVPPall with added diffuse functions, and the VV10 and rVV10 terms are evaluated on densities that were converged without them. CCSD(T) is on restricted Hartree–Fock orbitals in x2c-TZVPPall, with a frozen core, and without the empty natural orbitals that MP2 and HSE06 hardly fill. MP2 adds those orbitals and the step to x2c-QZVPPall with diffuse functions, without extrapolating. Whatever the cluster leaves out, such as most of a molecule's binding by dispersion, stays the hybrid's. As a test of the cut, the change from r²SCAN+rVV10 to HSE06-D3(BJ) in the barrier differs by 0.04 eV between cluster and slab, or 3% of that value. In six steps of deposition, ωB97M-V's values on a cluster lay a mean 0.07 eV (6%) from its values on the whole slab in our DFT code, mostly binding more, and 0.19 eV (25%) for one adsorption.", "zero_point_terms": "They are harmonic, from the vibrations of 8 atoms at and around the reacting bonds, with all the others held. DFT's are from central differences of 0.03 Å, which soften the turning of an X–H, so that a free H₂'s or HF's reads up to about 200i cm⁻¹. "}, "known_errors": ["Where 17 saddles from the same search were set against experiments, mostly for small molecules on silicon and metals, r²SCAN+rVV10's energy from the gas was off by 0.38 eV on average (70% of their mean size), and too low in 16. Against seven measured activation energies of eliminations from silanes, halodisilanes and germanes in the gas, r²SCAN+rVV10 with zero-point terms was off by 0.18 eV on average (8%), and missed our mark on the changes between like reactions (0.28 eV off, or about 100% of their mean size). On those molecules ωB97M-V (7%) and CCSD(T) (5%) met our marks. The highest step of one atom's removal didn't predict the measured activation energies of eight whole etches of Si and SiO₂, and missed our mark. Three of those, all by halogens or their atoms, had a stage for which no path to a stable product was found, and the other five were off by 0.8 eV on average (about 80%). These checks, and any counts of repeated searches, are from calculations in our DFT code, another code. The quickest 26 of 28 steps that were searched afresh in both codes had the same sort of outcome, though in one a search found only a part of the path. Their r²SCAN+rVV10 barriers and other energies differed by a mean 0.018 eV (under 2%), and by at most 0.05 eV but for two reaction energies (0.13 and 0.28 eV), whose searches probably found different products. The other 2 weren't compared.", "In a random 44 steps with a whole barrier, a harder search from another seed moved that by a mean 0.04 eV (3%), and lowered no highest saddle by over 0.05 eV, but in two it found only a barrier 0.3 or 0.5 eV (5 or 48%) higher. Of eight with a partial or stray path, it lowered one by 1.05 eV (75% of those barriers' mean). Of 11 with no barrier, it gave a saddle in one. ", "Energies are electronic ones, extrapolated to no smearing, with no zero-point, thermal or entropy terms and no spin–orbit coupling. They hold for this slab and coverage, and the slab's size wasn't varied for this case.", "A lower adsorbed form may still lie nearby. ", "A surface that earlier steps prepared may not be in its lowest form. "], "doubts": ["Some of these results are doubtful; see the notes after them."], "reacting_bonds": {"mechanism_searched": "The reacting Si atom gains F, and the O atom from which it parts gains H.", "site_and_mechanism": "directly", "bonds_to_form": ["Si81–F121", "O85–H122"], "bonds_to_break": ["F121–H122", "Si81–O85"]}, "outcome": "Two saddles were found on the path.", "values": [{"quantity": "barrier", "definition": "The energy of saddle 1 less that of the adsorbed complex. It's the path's largest rise from a minimum to a later saddle. The path itself starts 0.21 eV above the latter, and no barrier between those two was calculated.", "eV": {"r²SCAN+rVV10": 1.35, "CCSD(T) on a cluster": 1.54, "HSE06-D3(BJ)": 1.44, "rev-vdW-DF2": 1.34, "RPBE": 1.59, "ωB97M-V on a cluster": 1.41}, "agreement": "The slab's 3 methods with dispersion span 0.10 eV, or 7% of r²SCAN+rVV10's value.", "zero_point_term_to_add_eV": {"r²SCAN+rVV10": -0.07}}, {"quantity": "saddle's energy from the gas", "definition": "The energy of saddle 1 less that of the reactants apart. It's negative where the saddle lies below the gas's level.", "eV": {"r²SCAN+rVV10": 0.69, "CCSD(T) on a cluster": 0.98, "HSE06-D3(BJ)": 0.87, "rev-vdW-DF2": 0.75, "RPBE": 1.29, "ωB97M-V on a cluster": 0.81}, "agreement": "The slab's 3 methods with dispersion agree on the sign, and span 0.18 eV, or 26% of r²SCAN+rVV10's value. RPBE, without dispersion, has the same sign as r²SCAN+rVV10.", "zero_point_term_to_add_eV": {"r²SCAN+rVV10": 0.01}}, {"quantity": "reverse barrier", "definition": "The energy of saddle 1 less that of the path's end. It's the largest such rise on the way back from the path's end.", "eV": {"r²SCAN+rVV10": 0.91, "CCSD(T) on a cluster": 1.01, "HSE06-D3(BJ)": 0.95, "rev-vdW-DF2": 0.85, "RPBE": 0.78, "ωB97M-V on a cluster": 0.92}, "agreement": "The slab's 3 methods with dispersion span 0.10 eV, or 11% of r²SCAN+rVV10's value.", "zero_point_term_to_add_eV": {"r²SCAN+rVV10": -0.08}}, {"quantity": "adsorption energy", "definition": "The energy of the adsorbed complex less that of the reactants apart. It's negative where the gas binds, before it reacts. Only places near the reacting sites were searched.", "eV": {"r²SCAN+rVV10": -0.66, "CCSD(T) on a cluster": -0.57, "HSE06-D3(BJ)": -0.57, "rev-vdW-DF2": -0.59, "RPBE": -0.3, "ωB97M-V on a cluster": -0.6}, "agreement": "The slab's 3 methods with dispersion agree on the sign, and span 0.09 eV, or 14% of r²SCAN+rVV10's value. RPBE, without dispersion, has the same sign as r²SCAN+rVV10.", "zero_point_term_to_add_eV": {"r²SCAN+rVV10": 0.08}}, {"quantity": "reaction energy", "definition": "The energy of the path's end less that of the reactants apart. It's negative where the step releases energy. The product is the minimum in which this path ends, and may not be the lowest.", "eV": {"r²SCAN+rVV10": -0.22, "CCSD(T) on a cluster": -0.03, "HSE06-D3(BJ)": -0.08, "rev-vdW-DF2": -0.11, "RPBE": 0.51, "ωB97M-V on a cluster": -0.1}, "agreement": "The slab's 3 methods with dispersion agree on the sign, and span 0.14 eV, or 64% of r²SCAN+rVV10's value. RPBE, without dispersion, has the opposite sign to r²SCAN+rVV10.", "zero_point_term_to_add_eV": {"r²SCAN+rVV10": 0.1}}, {"quantity": "reaction energy to the lowest product found", "definition": "The same equation's energy, to the lowest product of a separate search over sites and conformers, which a learned potential proposed and DFT relaxed. No path to that product was calculated. This case's series take this value. Its route or site: directly. In it O78 is bonded to H122 and Si54; Si81 is bonded to F121, F118, F119 and O85; F121 is bonded to Si81; H122 is bonded to O78.", "eV": {"r²SCAN+rVV10": -0.5, "HSE06-D3(BJ)": -0.4, "rev-vdW-DF2": -0.44, "RPBE": -0.27}, "agreement": "The slab's 3 methods with dispersion agree on the sign, and span 0.10 eV, or 20% of r²SCAN+rVV10's value. RPBE, without dispersion, has the same sign as r²SCAN+rVV10."}], "rate_constants": {"about": "log₁₀ of rates in s⁻¹ over one saddle at one site, by harmonic transition-state theory. Each takes its method's energies, and r²SCAN+rVV10's quantum vibrations of the atoms that the zero-point terms cover, with those under 50 cm⁻¹ raised to that. The spread is that of the methods with dispersion. It isn't the whole error, since tunnelling, other paths, anharmonic motion and the other atoms' entropy are left out. None is given where a barrier is too low for the theory, or from a molecule that the method binds by under 3kT. They haven't been checked against measurements, and aren't rates of growth or etching.", "tables": [{"of": "From the gas over saddle 1. It's for a free site and an ideal gas at 1 Torr, and holds while adsorbed molecules mostly desorb again. None is given where they would mostly fill the site. ", "rates": [{"celsius": 25, "log10_per_second": {"r²SCAN+rVV10": null, "CCSD(T) on a cluster": -14.3, "HSE06-D3(BJ)": -12.5, "rev-vdW-DF2": -10.4, "RPBE": -19.6, "ωB97M-V on a cluster": -11.6}}, {"celsius": 250, "log10_per_second": {"r²SCAN+rVV10": -4.7, "CCSD(T) on a cluster": -7.5, "HSE06-D3(BJ)": -6.4, "rev-vdW-DF2": -5.2, "RPBE": -10.5, "ωB97M-V on a cluster": -5.9}, "spread_in_decades": 2.8}, {"celsius": 600, "log10_per_second": {"r²SCAN+rVV10": -2.1, "CCSD(T) on a cluster": -3.7, "HSE06-D3(BJ)": -3.1, "rev-vdW-DF2": -2.4, "RPBE": -5.5, "ωB97M-V on a cluster": -2.8}, "spread_in_decades": 1.6}]}, {"of": "From the adsorbed complex over saddle 1. The molecule can desorb instead, so this doesn't rank gases by how readily they react. ", "rates": [{"celsius": 25, "log10_per_second": {"r²SCAN+rVV10": -9.7, "CCSD(T) on a cluster": -12.9, "HSE06-D3(BJ)": -11.1, "rev-vdW-DF2": -9.4, "RPBE": -13.6, "ωB97M-V on a cluster": -10.7}, "spread_in_decades": 3.5}, {"celsius": 250, "log10_per_second": {"r²SCAN+rVV10": -0.3, "CCSD(T) on a cluster": -2.2, "HSE06-D3(BJ)": -1.1, "rev-vdW-DF2": -0.2, "RPBE": -2.6, "ωB97M-V on a cluster": -0.9}, "spread_in_decades": 2.0}, {"celsius": 600, "log10_per_second": {"r²SCAN+rVV10": 4.7, "CCSD(T) on a cluster": 3.6, "HSE06-D3(BJ)": 4.2, "rev-vdW-DF2": 4.8, "RPBE": null, "ωB97M-V on a cluster": 4.3}, "spread_in_decades": 1.2}]}, {"of": "Backwards from the path's end over saddle 1. ", "rates": [{"celsius": 25, "log10_per_second": {"r²SCAN+rVV10": -1.6, "CCSD(T) on a cluster": -3.2, "HSE06-D3(BJ)": -2.1, "rev-vdW-DF2": -0.5, "RPBE": 0.6, "ωB97M-V on a cluster": -1.6}, "spread_in_decades": 2.7}, {"celsius": 250, "log10_per_second": {"r²SCAN+rVV10": 4.5, "CCSD(T) on a cluster": 3.5, "HSE06-D3(BJ)": 4.2, "rev-vdW-DF2": 5.1, "RPBE": 5.7, "ωB97M-V on a cluster": 4.5}, "spread_in_decades": 1.6}, {"celsius": 600, "log10_per_second": {"r²SCAN+rVV10": 7.7, "CCSD(T) on a cluster": 7.1, "HSE06-D3(BJ)": 7.5, "rev-vdW-DF2": 8.0, "RPBE": 8.4, "ωB97M-V on a cluster": 7.7}, "spread_in_decades": 0.9}]}]}, "states": {"about": "All of these are r²SCAN+rVV10's, unless a key names another method. An atom's number is its place in the cell, and a bonded neighbour is any atom within about 1.3 times the sum of the covalent radii, which at a saddle can be a mere contact. Energies count from the surface before the step, with any arriving gas far away. An imaginary wavenumber is from DFT's curvature along a direction that the optimiser's model gave, so its size is roughly a lower limit. Stiff vibrations are the harmonic ones above 1300 cm⁻¹, of the atoms around the reacting bonds alone. A slab's gap and edges are those of the whole thin slab at its k-points, surface states and underside included, so they aren't the material's own. Where a molecule has no bound empty level, its LUMO is a state of its box. The dipole is the whole cell's, and is positive where its positive end is on top. Bader's charges are from VASP's smooth valence density, in basins that critic2 found, and in tests lay up to 0.23 e from those of our DFT code (about 6% of Si's, and 10% of H's). ", "in_order": [{"state": "the surface before the step", "is": "a minimum", "lengths_Å": {"Si81–O85": 1.59}, "bonded_neighbours_Å": {"Si81": "F119 1.58, F118 1.59, O78 1.59, O85 1.59", "O85": "Si81 1.59, Si61 1.62"}, "bader_charges_e": {"Si81": 3.28, "O85": -1.62}, "gap_eV": {"r²SCAN+rVV10": 5.37, "HSE06-D3(BJ)": 6.1}, "band_edges_from_the_vacuum_eV": {"r²SCAN+rVV10": {"highest_filled": -6.1, "lowest_empty": -0.73}, "HSE06-D3(BJ)": {"highest_filled": -6.87, "lowest_empty": -0.76}}, "dipole_e_Å": 0.83, "angles_deg": {"Si81–O85–Si61": 147}}, {"state": "the arriving gas", "is": "a molecule of HF", "lengths_Å": {"F121–H122": 0.92}, "stiff_vibrations_per_cm": [4055], "bonded_neighbours_Å": {"F121": "H122 0.92", "H122": "F121 0.92"}, "bader_charges_e": {"F121": -0.77, "H122": 0.77}, "homo_lumo_gap_eV": {"r²SCAN+rVV10": 9.72, "HSE06-D3(BJ)": 10.73}}, {"state": "the adsorbed complex", "is": "a minimum off the path, the lowest that was found with the gas whole, which may lie at another site", "energy_eV": -0.66, "lengths_Å": {"F121–H122": 1.01, "H122–N109": 1.5, "F121–H106": 1.85}, "stiff_vibrations_per_cm": [2461], "bonded_neighbours_Å": {"H106": "N98 1.02", "N109": "H115 1.02, H112 1.03, Si82 1.74", "F121": "H122 1.01", "H122": "F121 1.01"}, "bader_charges_e": {"H106": 0.55, "N109": -1.64, "F121": -0.8, "H122": 0.7, "sum over the atoms from the gas": -0.1}, "gap_eV": {"r²SCAN+rVV10": 5.26, "HSE06-D3(BJ)": 5.98}, "dipole_e_Å": 0.66}, {"state": "the path's start", "is": "a minimum", "energy_eV": -0.46, "lengths_Å": {"Si81–F121": 3.77, "O85–H122": 2.52, "F121–H122": 0.93, "Si81–O85": 1.6}}, {"state": "saddle 1", "is": "a saddle", "energy_eV": 0.69, "lengths_Å": {"Si81–F121": 1.94, "O85–H122": 1.25, "F121–H122": 1.11, "Si81–O85": 1.78}, "angles_deg": {"H122–F121–Si81": 76, "O85–Si81–F121": 71, "F121–H122–O85": 134, "Si81–O85–H122": 80}, "imaginary_wavenumber_per_cm": 536, "stiff_vibrations_per_cm": [1948], "bonded_neighbours_Å": {"Si81": "F118 1.61, F119 1.63, F121 1.94, O78 1.64, O85 1.78, O57 2.11", "O85": "H122 1.25, Si61 1.64, Si81 1.78", "F121": "H122 1.11, Si81 1.94", "H122": "F121 1.11, O85 1.25"}, "bader_charges_e": {"Si81": 3.29, "O85": -1.55, "F121": -0.8, "H122": 0.7, "sum over the atoms from the gas": -0.1}, "gap_eV": {"r²SCAN+rVV10": 5.19, "HSE06-D3(BJ)": 5.95}, "dipole_e_Å": 0.53, "other_bonds_since_the_reactants": "O57–Si81 formed"}, {"state": "intermediate 1", "is": "a minimum", "energy_eV": 0.13, "lengths_Å": {"Si81–F121": 1.65, "O85–H122": 0.97, "F121–H122": 1.9, "Si81–O85": 2.04}, "other_bonds_since_the_reactants": "O57–Si81 formed"}, {"state": "saddle 2", "is": "a saddle", "energy_eV": 0.22, "lengths_Å": {"Si81–F121": 1.61, "O85–H122": 0.97, "F121–H122": 1.86, "Si81–O85": 2.59}, "angles_deg": {"H122–F121–Si81": 97, "O85–Si81–F121": 66, "F121–H122–O85": 116, "Si81–O85–H122": 80}, "stiff_vibrations_per_cm": [3745], "bonded_neighbours_Å": {"Si81": "F119 1.60, F118 1.60, F121 1.61, O78 1.62", "O85": "H122 0.97, Si61 1.63", "F121": "Si81 1.61", "H122": "O85 0.97"}, "bader_charges_e": {"Si81": 3.27, "O85": -1.45, "F121": -0.84, "H122": 0.66, "sum over the atoms from the gas": -0.18}, "gap_eV": {"r²SCAN+rVV10": 5.16, "HSE06-D3(BJ)": 5.89}, "dipole_e_Å": 0.67}, {"state": "the path's end", "is": "a minimum", "energy_eV": -0.22, "lengths_Å": {"Si81–F121": 1.63, "O85–H122": 0.97, "F121–H122": 1.63, "Si81–O85": 3.74}, "stiff_vibrations_per_cm": [3618], "bonded_neighbours_Å": {"Si81": "F118 1.61, F119 1.61, F121 1.63, O78 1.64, N98 2.04", "O85": "H122 0.97, Si61 1.59", "F121": "Si81 1.63", "H122": "O85 0.97"}, "bader_charges_e": {"Si81": 3.27, "O85": -1.54, "F121": -0.84, "H122": 0.74, "sum over the atoms from the gas": -0.1}, "gap_eV": {"r²SCAN+rVV10": 5.54, "HSE06-D3(BJ)": 6.22}, "dipole_e_Å": 0.79, "other_bonds_since_the_reactants": "Si81–N98 formed"}]}, "structures": {"about": "Positions in Å of the reacting groups and the atoms that hold them, with the vacuum along +z. The minima and saddles are r²SCAN+rVV10's. The slab is periodic in its plane, so two bonded atoms may be printed a cell apart.", "the path's start": "O57 5.27 11.17 11.50; Si61 7.40 14.10 11.83; O78 3.74 13.34 12.42; Si81 4.92 13.19 13.48; O85 6.38 13.42 12.89; N98 1.41 11.27 13.98; F118 4.67 14.28 14.60; F119 4.88 11.81 14.24; F121 8.26 11.82 14.56; H122 7.84 11.57 13.77", "saddle 1": "O57 5.53 11.32 11.65; Si61 7.44 14.06 11.84; O78 3.98 13.26 12.31; Si81 4.98 12.46 13.34; O85 6.50 13.30 12.94; N98 1.19 11.08 14.02; F118 4.70 13.27 14.70; F119 4.13 11.12 13.69; F121 6.44 11.55 14.23; H122 6.93 12.39 13.69", "saddle 2": "O57 5.39 11.20 11.67; Si61 7.54 14.15 11.78; O78 3.89 13.06 12.42; Si81 4.53 12.14 13.58; O85 6.60 13.57 12.99; N98 0.92 11.07 13.96; F118 4.15 13.01 14.86; F119 3.66 10.81 13.73; F121 5.91 11.54 14.14; H122 7.03 12.87 13.49", "the path's end": "O57 5.19 11.17 11.48; Si61 7.47 14.25 11.78; O78 3.36 12.92 12.58; Si81 3.46 12.03 13.96; O85 6.52 13.98 13.03; N98 1.51 11.48 13.72; F118 2.95 12.72 15.32; F119 3.70 10.44 14.07; F121 5.03 12.34 14.28; H122 6.05 13.18 13.31"}, "notes_on_the_results": {"doubts": ["Its top sheet keeps the crystal's tilts. In r²SCAN+rVV10 another pattern of tilts is lower, by 9 meV for each NH₂."]}, "run_times": ["search for the lowest product with the learned potential PET-MAD and D3(BJ), 2 runs (120 to 122 atoms): 547 to 725 s each on 16 vCPUs (AMD EPYC).", "relaxations with the learned potential PET-MAD and D3(BJ) (120 atoms): 825 s on 8 vCPUs (AMD EPYC).", "search for the step's paths with the learned potential PET-MAD and D3(BJ) (122 atoms): 3,506 s on 16 vCPUs (AMD EPYC).", "starts for a second search with the learned potential PET-MAD and D3(BJ) (122 atoms): 642 s on 8 vCPUs (AMD EPYC).", "searches for saddles and their ends with a learned potential, and not DFT (122 atoms): 48 s on one shared H100.", "first guesses at the step's saddles with the learned potential PET-MAD and D3(BJ) (122 atoms): 376 s on 16 vCPUs (Intel Xeon).", "relaxations with a learned potential, and not DFT (122 atoms): 90 s on one shared H100.", "checks of the proposed structures with the learned potential PET-MAD and D3(BJ) (122 atoms): 33 s on 8 vCPUs (AMD EPYC).", "search for adsorbed complexes with the learned potential PET-MAD and D3(BJ) (122 atoms): 902 s on 16 vCPUs (AMD EPYC).", "single points of a molecule or a capped cluster in HSE06-D3(BJ), ωB97M-V, r²SCAN+rVV10, in a triple-zeta basis, in PySCF, 2 runs (2 to 23 atoms): 10 to 208 s each on 8 vCPUs (AMD EPYC, Intel Xeon).", "CCSD(T) of a molecule or a capped cluster in a triple-zeta basis, with MP2 in a quadruple-zeta one, in PySCF (23 atoms): 1,969 s on 16 vCPUs (AMD EPYC).", "CCSD(T) of a molecule or a capped cluster in a triple-zeta basis, with MP2 in a quadruple-zeta one, in PySCF (2 atoms): 10 s on 8 vCPUs (AMD EPYC).", "single points of a molecule or a capped cluster in HSE06-D3(BJ), ωB97M-V, r²SCAN+rVV10, in a triple-zeta basis, in PySCF, 4 runs (25 atoms): 191 to 230 s each on 16 vCPUs (AMD EPYC, Intel Xeon).", "CCSD(T) of a molecule or a capped cluster in a triple-zeta basis, with MP2 in a quadruple-zeta one, in PySCF, in which at least one calculation stopped for want of memory, 4 runs (25 atoms): 71 to 100 s each on 16 vCPUs (AMD EPYC, Intel Xeon).", "CCSD(T) of a molecule or a capped cluster in a triple-zeta basis, with MP2 in a quadruple-zeta one, in PySCF, 4 runs (25 atoms): 1,556 to 2,278 s each on 32 vCPUs (AMD EPYC, Intel Xeon)."]}